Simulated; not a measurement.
{"formula": "Rb5As2Br2", "space_group": "Cmce", "property": "electric field gradients and quadrupole couplings", "method": {"name": "r²SCAN+rVV10", "program": "dft", "known_error": "In our tests on 74 crystals, none a known magnet or with a U, 83 quadrupole couplings lay typically 10% from the measured ones, but small ones can be far off, and in four salts with nearly degenerate d orbitals Fe's Mössbauer splittings were mostly 1.6 to 3 times too large."}, "notes": ["The gradients are for atoms at rest. Vzz is the tensor's principal value of largest size. A coupling is the size of eQVzz/h, for the isotope's tabulated quadrupole moment Q (Stone, IAEA, INDC(NDS)-0833, 2021). A site's number counts its element's sites in the structure's order.", "The gradients are those of the magnetic state, whose order, uneven filling of the orbitals or slight distortion can give a site a gradient or an asymmetry that the structure's symmetry forbids. Where it makes a site's atoms differ, the largest is given. An NQR line leaves out the hyperfine field of that order, which would split it.", "The remaining notes are on the crystal's structure and ground state.", "r²SCAN+rVV10 can choose the wrong magnetic order, or give one to a crystal that really has none."], "caution": "The crystal's structure or ground state is in some doubt; see the notes after the results.", "values": {"sites": {"Rb1": {"Vzz_1e21_V_per_m2": 3.22, "asymmetry": 0.05, "isotope": "87Rb", "quadrupole_coupling_size_MHz": 10.4, "highest_NQR_line_MHz": 5.19}, "Rb2": {"Vzz_1e21_V_per_m2": 1.11, "asymmetry": 0.54, "isotope": "87Rb", "quadrupole_coupling_size_MHz": 3.58, "highest_NQR_line_MHz": 1.88}, "As": {"Vzz_1e21_V_per_m2": -25.5, "asymmetry": 0.43, "isotope": "75As", "quadrupole_coupling_size_MHz": 192, "highest_NQR_line_MHz": 98.8}, "Br": {"Vzz_1e21_V_per_m2": 1.47, "asymmetry": 0.38, "Vzz_axis": "along a (towards a neighbouring Rb)", "isotope": "79Br", "quadrupole_coupling_size_MHz": 11.0, "highest_NQR_line_MHz": 5.62}}}, "structure": {"cell": {"a": 17.799, "b": 8.672, "c": 8.692}, "sites": [["Rb", "4a", 0, 0, 0], ["Rb", "16g", 0.1398, 0.1748, 0.3266], ["As", "8f", 0, 0.0983, 0.5984], ["Br", "8d", 0.2057, 0, 0]], "relaxed_in": "r²SCAN+rVV10", "starting_structure": "a calculated one from the Alexandria database"}, "ground_state": {"method": "r²SCAN+rVV10", "program": "dft", "energy_above_hull_meV_per_atom": 10, "magnetic_order": "antiferromagnetic"}, "notes_on_the_results": {"notes": ["By Löwdin's projections, Br's p orbital along the axis of Vzz holds 1.92 electrons, and the two across it 1.93 each on average. These counts move charge from anions to cations, so they compare only between sites with like neighbours, and to about 0.03 electron. In our tests an imbalance of under 0.2 electron followed the gradient poorly.", "The remaining notes are on the crystal's structure and ground state.", "In r²SCAN+rVV10, a gap as narrow as this crystal's is often half the real one, or less."]}, "run_times": {"this_property": ["r²SCAN+rVV10 single point with electric field gradients (18 atoms, 72 k-points, spin-polarised): 61 s on 16 vCPUs (Intel Xeon).", "r²SCAN+rVV10 single point (18 atoms, 72 k-points, spin-polarised): 72 s on 16 vCPUs (Intel Xeon).", "Together these used 35 vCPU-minutes."]}}